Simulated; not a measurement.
{"material": "amorphous As₅₀Te₄₂Se₈", "nominal_atomic_percent": {"As": 50.0, "Se": 8.0, "Te": 42.0}, "how_its_cells_were_made": "A learned potential (a NEP) cooled 6 melts of about 100 atoms (starting temperature 1200 K) at 0.7 K/ps, under 0.3 GPa, and another, PET-MAD, annealed them. VASP, in r²SCAN+rVV10 without spin, then relaxed each glass's atoms and volume at 0 K. The melts were cooled under a load, which was chosen to bring six trial glasses near their measured densities. So fast a quench leaves more disorder than a real glass has, and the composition may really crystallise or unmix.", "cell": "Number 5 of 6. One cell's values scatter about the glass's.", "atoms_in_the_cell": {"As": 50, "Se": 8, "Te": 42}, "structure": {"method": "A learned potential's quench, last relaxed in r²SCAN+rVV10 by our DFT code.", "cubic_cell_side_angstrom": 14.661, "positions_angstrom": {"As": [[6.19, 13.28, 3.63], [1.71, 13.25, 7.76], [8.59, 11.3, 5.77], [8.2, 10.45, 3.48], [14.64, 11.95, 6.54], [2.32, 13.96, 2.56], [3.77, 11.37, 9.8], [1.91, 4.83, 5.79], [7.57, 5.57, 11.59], [13.84, 6.36, 11.17], [10.15, 9.49, 13.41], [1.59, 3.69, 12.28], [11.99, 8.51, 1.61], [12.18, 8.21, 13.85], [10.98, 6.0, 13.49], [9.88, 7.2, 1.98], [11.6, 0.58, 7.5], [4.72, 1.86, 2.71], [13.0, 3.56, 9.22], [6.8, 2.17, 0.3], [5.76, 10.86, 3.88], [0.43, 9.53, 12.3], [0.78, 3.64, 8.86], [12.68, 10.2, 9.33], [1.37, 5.4, 10.5], [5.43, 5.64, 5.04], [1.64, 1.97, 10.47], [9.54, 4.43, 10.46], [2.5, 8.11, 0.89], [7.12, 10.8, 8.84], [10.75, 12.39, 5.84], [0.09, 1.87, 0.27], [6.73, 1.67, 4.17], [4.72, 14.15, 1.83], [3.02, 7.71, 3.3], [4.2, 4.78, 0.38], [6.49, 14.01, 10.66], [8.4, 12.8, 2.51], [8.58, 2.62, 9.0], [9.99, 8.6, 11.06], [1.18, 12.91, 0.61], [6.53, 7.17, 6.65], [4.09, 4.74, 6.99], [0.41, 5.07, 2.61], [4.54, 7.17, 14.45], [2.78, 5.25, 3.47], [7.22, 5.13, 7.86], [0.78, 13.17, 11.03], [9.34, 9.31, 7.13], [4.13, 13.85, 9.89]], "Se": [[2.34, 1.31, 0.46], [5.86, 10.79, 10.88], [7.7, 7.93, 11.01], [5.89, 5.39, 9.91], [10.9, 5.2, 1.08], [12.82, 5.95, 9.02], [13.29, 12.4, 8.63], [6.59, 4.55, 0.66]], "Te": [[5.16, 10.11, 1.46], [6.27, 1.98, 10.18], [7.5, 4.17, 4.52], [8.38, 7.98, 0.01], [0.6, 0.88, 7.12], [9.64, 5.95, 8.36], [13.35, 6.11, 4.34], [13.57, 14.29, 1.11], [3.06, 13.85, 12.33], [12.35, 11.51, 3.9], [10.06, 13.16, 13.4], [7.32, 13.37, 8.26], [3.84, 13.19, 6.14], [5.64, 7.63, 2.69], [14.05, 2.61, 2.71], [9.89, 0.19, 5.53], [7.67, 12.68, 14.63], [2.91, 10.19, 12.76], [10.82, 1.06, 14.16], [2.23, 11.58, 3.99], [8.5, 1.51, 2.2], [4.38, 10.67, 7.28], [14.1, 0.75, 11.24], [4.56, 2.18, 6.96], [11.23, 11.03, 1.33], [12.92, 4.38, 12.71], [2.98, 1.52, 4.75], [11.99, 9.09, 6.99], [0.65, 6.29, 0.3], [8.75, 7.51, 5.28], [1.82, 7.25, 6.8], [0.45, 9.08, 9.64], [9.54, 11.02, 10.08], [8.62, 2.24, 13.0], [10.32, 0.86, 9.84], [12.22, 3.01, 6.76], [0.53, 10.7, 1.83], [13.87, 11.84, 12.65], [0.23, 8.32, 4.78], [3.27, 7.43, 12.11], [13.88, 14.02, 5.11], [4.16, 3.87, 12.56]]}}, "density": {"method": "The volume that VASP's r²SCAN+rVV10 gave after the learned potential's quench.", "known_error": "It was about 4% under the measured density in 32 chalcogenide glasses and films.", "g_per_cm3": 5.13}, "thermal_conductivity": {"method": "Calculated by the harmonic theory of Allen and Feldman, in r²SCAN+rVV10 without spin, by our plane-wave PAW DFT code. That relaxed the cell's atoms again at its volume, to 0.003 eV/Å, and found its force constants by perturbation theory, at 300 eV and Γ. They were interpolated to 4×4×4 wavevectors. The long-ranged forces of the Born charges are left out in this cell, and the levels there are smeared by 0.05 eV. A mode's diffusivity sums its couplings to the others by the heat flux, and we gave that sum's delta function a Gaussian's standard deviation of 0.33 meV, which is four spacings of the lower half of the modes. The modes have Bose–Einstein statistics, and the structure is frozen at every temperature. Anharmonicity, the long free paths of sound waves, any electrons' heat and a film's interfaces are left out.", "known_error": "It usually reads low, and it failed its check on changes. For about 35 chalcogenide glasses and films at room temperature, it gave a median of about 0.75 of the measured value, and 0.6 to 1.15 for eight in ten. Most bulk selenides read about 0.7, as did Ge₂Sb₂Te₅, the best-measured film, while one laboratory's films and two Te-rich glasses mostly read high. It followed the changes among bulk Ge–Ga–Se glasses, but among like tellurides it did worse than assuming none. Other temperatures are unchecked, and many such glasses soften or crystallise below 600 K.", "at_300_k_w_per_m_k": 0.125, "along_x_y_and_z_at_300_k_w_per_m_k": [0.127, 0.136, 0.114], "by_temperature_w_per_m_k": {"100 K": 0.117, "150 K": 0.122, "200 K": 0.124, "250 K": 0.125, "300 K": 0.125, "400 K": 0.126, "500 K": 0.126, "600 K": 0.126}, "notes_on_the_results": {"cautions": ["Its response to a field was very uneven, or off by over 10% by the program's estimate, so it was run again without the field."]}}, "run_times": ["r²SCAN+rVV10 relaxation, perturbation theory with a field and Allen–Feldman sums in our DFT code (100 atoms): 1,510 s on 16 vCPUs (AMD EPYC).", "r²SCAN+rVV10 relaxation, perturbation theory and Allen–Feldman sums in our DFT code (100 atoms): 1,051 s on 16 vCPUs (AMD EPYC)."]}